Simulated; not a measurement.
{"formula": "Ti5PtSb2", "space_group": "I4/mcm", "property": "Bader charges", "method": {"name": "r²SCAN, with Bader's analysis of the density", "program": "our DFT code", "known_error": "In our tests on over 100 crystals, our DFT code's and VASP's mean charges of an element differed by 0.01 e in the median, and by about 0.3 e at most, in perchlorates, where our DFT code's match a calculation with all the electrons."}, "notes": ["Sites are numbered by element in the order of the structure's list, and are given only where an element's atoms differ by 0.05 e or more.", "A Bader charge is not an oxidation state: in a salt it's usually smaller, and in an alloy it also counts how the atoms share the space.", "Our own script averages the atoms' charges, and gives any maximum of the density on a bond between two like atoms of a non-metal or metalloid to those atoms.", "Electrons between the atoms, as in an electride, count as an atom's unless the density has a maximum there.", "The values leave out spin–orbit coupling."], "caution": "The crystal's structure or ground state is in some doubt; see the notes after the results.", "values": {"mean_charges_e": {"Ti": 1.09, "Pt": -1.98, "Sb": -1.75}, "charges_of_unlike_sites_e": {"Ti1": 0.8, "Ti2": 1.17}, "mean_basin_volumes_Å3": {"Ti": 12.3, "Pt": 24.0, "Sb": 29.0}}, "structure": {"cell": {"a": 10.44, "c": 5.261}, "sites": [["Ti", "4b", 0, 0.5, 0.25], ["Ti", "16k", 0.075, 0.2161, 0], ["Pt", "4a", 0, 0, 0.25], ["Sb", "8h", 0.1625, 0.6625, 0]], "relaxed_in": "r²SCAN", "starting_structure": "a calculated one, made by putting other elements into a structure from the Materials Project or the Crystallography Open Database and relaxing it with the learned potential PET-OMat"}, "ground_state": {"method": "r²SCAN", "program": "our DFT code", "energy_above_hull_meV_per_atom": 9, "magnetic_order": "ferromagnetic", "kind_of_order_is_decided_in_this_method": false}, "notes_on_the_results": {"notes": ["The remaining notes are on the crystal's structure and ground state.", "The magnetic order is undecided, since the lowest states are too close to rank with confidence. DFT often gives a metal weak moments that the real one lacks, so this one's may not be real."]}, "run_times": {"this_property": ["Our DFT code, r²SCAN single point with Bader charges (16 atoms, 320 k-points, spin-polarised): 41 s on 16 vCPUs (AMD EPYC)."]}}